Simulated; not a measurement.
{"material": "amorphous Ge₂₁P₉Se₇₀", "family": "selector and phase-change alloys", "design": {"base": "Se", "second": "Ge", "second_percent": 21, "third": "P", "third_percent": 9, "fourth": null, "fourth_percent": 0}, "nominal_atomic_percent": {"Ge": 21.0, "P": 9.0, "Se": 70.0}, "method": "One cell of this glass, which learned potentials quenched from the melt and DFT then relaxed. One cell's values scatter about the glass's. The melts were cooled under a load, which was chosen to bring six trial glasses near their measured densities. So fast a quench leaves more disorder than a real glass has, and the composition may really crystallise or unmix. VASP then calculated the cells in r²SCAN+rVV10 at one k-point, without spin. A learned potential proposes how the ions follow a strain or a field, and directions in which it slides are pinned. That can leave one cell's modulus a fifth too high. The moduli are Voigt's averages, an upper bound. Neighbours are counted within 0.4 Å of the sum of their covalent radii but not across four-membered rings, and their means are over the atoms. The mean bond length averages each kind of bond's median. The formation energy is from the elements' crystals and molecules, with no correction. The electrons' responses are plain r²SCAN's. The spectrum is of independent electrons on a finer mesh, with the empty bands raised by HSE06's shift. Tauc's line is fitted where α is 100,000 to 400,000 per cm. The index is at 1550 nm, from that spectrum alone. The index leaves out the defects' absorption, below the Tauc gap or under 0.25 eV in r²SCAN. A nearly gapless cell's index can be a fifth from the others'.", "check_against_measurements": {"summary": "Against measurements on chalcogenide films and glasses, this method's mean error, and its root-mean-square error in a change, were: density 3% low and 4% (32 cases, and 1 with no value); Young's modulus 14% low and 20% (32 cases); index 7% high and 11% (18 cases); dielectric constant κ 4% high and 24% (8 cases, and 2 with no value); Tauc gap 22% low and 29% (27 cases). Over amorphous materials of all sorts, they were 1% high and 2% for 50 bond lengths, and 1% high and 13% for 53 coordination numbers. Between like materials the Tauc gap did no better than predicting no change. There were too few cases to judge dielectric constant κ. No formation energy or thermal conductivity was compared.", "properties": {"density": {"bar": "met", "least_change_taken_as_resolved": "10%"}, "Young's modulus": {"bar": "missed, with an error in a change of 20%, against a bar of 13% and 44% for predicting no change", "least_change_taken_as_resolved": "22%"}, "refractive index": {"bar": "missed, with an error in a change of 11%, against a bar of 3.5% and 22% for predicting no change", "least_change_taken_as_resolved": "13%"}, "mean bond length": {"bar": "missed, with an error in a change of 2.7% among films, against a bar of 2% and 22% for predicting no change", "least_change_taken_as_resolved": "4%"}, "mean coordination number": {"bar": "missed, with an error in a change of 13% (15% among films), against a bar of 10% and 69% for predicting no change", "least_change_taken_as_resolved": "17%"}}, "failed": {"Tauc gap, between like materials": "an error in a change of 29%, against a bar of 9% and 24% for predicting no change"}}, "atoms_in_the_cell": {"Ge": 21, "P": 8, "Se": 69}, "density_g_per_cm3": 4.089, "youngs_modulus_gpa": 14.212, "mean_coordination": 2.49, "mean_bond_length_angstrom": 2.359, "formation_energy_ev_per_atom": -0.127, "static_dielectric_constant": 8.013, "refractive_index": 2.497, "tauc_gap_ev": 1.697, "bulk_modulus_gpa": 12.664, "shear_modulus_gpa": 5.412, "electronic_dielectric_constant": 6.136, "hse06_gap_between_levels_at_gamma_ev": 1.879, "failures": [], "structure_from_the_learned_potential": {"cubic_cell_side_angstrom": 14.263, "positions_angstrom": {"Ge": [[0.255, 6.443, 11.417], [11.858, 6.534, 5.374], [7.935, 11.841, 8.517], [2.833, 4.504, 9.778], [13.125, 11.262, 3.896], [9.899, 5.963, 12.28], [4.099, 7.103, 8.588], [3.192, 1.956, 7.458], [0.247, 12.432, 1.023], [0.709, 6.406, 3.479], [14.182, 4.777, 0.321], [8.352, 11.359, 1.385], [14.229, 0.684, 8.634], [6.049, 8.353, 1.229], [0.574, 14.136, 11.62], [2.129, 10.0, 3.092], [6.619, 5.92, 13.652], [5.96, 9.471, 8.053], [9.73, 4.217, 6.796], [3.079, 4.081, 2.147], [6.682, 2.75, 6.379]], "P": [[10.407, 9.252, 3.404], [11.017, 13.601, 8.82], [11.133, 3.238, 13.059], [9.185, 0.012, 2.564], [3.714, 13.82, 13.452], [6.342, 12.65, 11.532], [3.811, 1.07, 3.641], [13.943, 9.087, 9.181]], "Se": [[13.319, 6.662, 13.464], [9.842, 12.415, 7.245], [7.84, 9.696, 9.514], [6.023, 3.708, 0.072], [2.488, 11.636, 1.345], [10.612, 8.218, 11.801], [2.614, 1.755, 1.843], [5.425, 4.396, 2.232], [4.479, 3.543, 6.174], [11.828, 4.191, 5.728], [0.934, 10.858, 4.949], [7.656, 5.707, 11.53], [0.215, 9.764, 11.311], [8.857, 9.472, 12.67], [2.498, 5.052, 4.231], [14.104, 7.282, 5.503], [11.815, 11.967, 10.227], [2.217, 1.168, 12.73], [8.609, 11.755, 3.721], [1.357, 8.08, 1.918], [7.764, 13.652, 10.049], [7.924, 6.887, 1.12], [10.524, 7.683, 7.009], [2.249, 5.803, 7.864], [9.778, 5.947, 8.42], [7.945, 4.399, 5.238], [5.044, 7.784, 3.33], [10.187, 4.832, 0.123], [14.157, 0.066, 2.505], [10.155, 1.396, 12.849], [3.844, 2.335, 9.691], [13.455, 4.823, 2.552], [13.082, 6.98, 9.611], [13.187, 1.317, 10.664], [6.259, 11.5, 6.847], [4.283, 9.821, 4.126], [12.377, 13.516, 3.798], [6.197, 10.669, 0.695], [7.298, 2.746, 8.667], [3.336, 11.95, 12.142], [9.544, 2.261, 8.108], [1.924, 8.145, 11.416], [6.935, 0.939, 3.262], [9.929, 9.788, 0.553], [5.969, 7.279, 7.129], [10.893, 7.03, 3.241], [8.708, 13.525, 0.467], [3.576, 13.993, 6.725], [11.871, 10.066, 8.84], [12.559, 14.083, 7.184], [2.28, 4.929, 0.095], [5.709, 0.337, 12.621], [10.166, 1.881, 2.566], [3.805, 9.403, 9.037], [13.16, 2.696, 13.929], [5.16, 13.697, 2.735], [4.475, 5.954, 10.656], [1.318, 13.22, 9.54], [4.822, 7.465, 13.661], [13.625, 12.683, 13.086], [11.268, 4.409, 11.093], [0.946, 4.197, 11.155], [4.498, 12.536, 10.189], [2.23, 14.155, 4.79], [8.296, 9.368, 4.174], [13.032, 10.675, 1.612], [7.329, 0.578, 5.552], [0.865, 2.465, 7.297], [11.555, 10.072, 5.209]]}}, "structure_relaxed_by_dft": {"cubic_cell_side_angstrom": 14.314, "positions_angstrom": {"Ge": [[0.234, 6.461, 11.39], [11.907, 6.554, 5.352], [8.016, 11.967, 8.563], [2.837, 4.516, 9.833], [13.08, 11.312, 3.828], [9.897, 6.014, 12.383], [4.182, 7.137, 8.736], [3.237, 1.951, 7.508], [0.219, 12.498, 0.989], [0.711, 6.433, 3.428], [14.197, 4.767, 0.256], [8.35, 11.349, 1.465], [0.012, 0.679, 8.646], [6.055, 8.437, 1.198], [0.596, 14.19, 11.643], [2.075, 10.09, 3.057], [6.58, 5.944, 13.712], [6.066, 9.522, 8.212], [9.731, 4.247, 6.797], [3.044, 4.032, 2.089], [6.685, 2.747, 6.457]], "P": [[10.412, 9.243, 3.412], [11.127, 13.677, 8.796], [11.123, 3.23, 13.061], [9.62, 14.313, 2.649], [3.732, 13.848, 13.512], [6.406, 12.703, 11.557], [3.891, 1.129, 3.643], [13.97, 9.148, 9.183]], "Se": [[13.356, 6.67, 13.451], [9.899, 12.526, 7.247], [7.965, 9.84, 9.626], [6.007, 3.695, 14.313], [2.462, 11.713, 1.303], [10.633, 8.255, 11.958], [2.583, 1.687, 1.868], [5.397, 4.282, 2.184], [4.478, 3.523, 6.173], [11.817, 4.215, 5.679], [0.847, 10.958, 4.885], [7.661, 5.794, 11.6], [0.175, 9.772, 11.332], [8.833, 9.461, 12.809], [2.481, 5.035, 4.173], [14.169, 7.272, 5.48], [11.818, 12.049, 10.257], [2.197, 1.16, 12.827], [8.174, 11.498, 3.848], [1.406, 8.125, 1.882], [7.74, 13.808, 10.041], [7.861, 6.872, 1.171], [10.576, 7.717, 6.982], [2.345, 5.853, 7.926], [9.831, 6.001, 8.398], [7.922, 4.4, 5.257], [5.038, 7.97, 3.333], [10.166, 4.786, 0.125], [14.187, 0.038, 2.526], [10.196, 1.383, 12.768], [3.904, 2.374, 9.739], [13.496, 4.845, 2.503], [13.134, 7.019, 9.552], [13.237, 1.292, 10.662], [6.315, 11.52, 6.937], [4.256, 10.018, 4.063], [12.283, 13.565, 3.658], [6.243, 10.718, 0.542], [7.316, 2.874, 8.747], [3.412, 12.0, 12.19], [9.56, 2.346, 8.202], [1.906, 8.166, 11.453], [7.133, 0.886, 3.387], [9.862, 9.675, 0.713], [6.088, 7.314, 7.315], [10.974, 7.056, 3.2], [8.947, 13.467, 0.592], [3.639, 14.032, 6.784], [11.825, 10.055, 9.009], [12.7, 14.098, 7.162], [2.254, 4.933, 0.06], [5.76, 0.286, 12.786], [10.288, 1.977, 2.419], [3.916, 9.435, 9.234], [13.15, 2.69, 13.94], [5.269, 13.83, 2.822], [4.437, 5.954, 10.81], [1.4, 13.296, 9.564], [4.79, 7.514, 13.723], [13.663, 12.75, 13.091], [11.249, 4.453, 11.15], [0.891, 4.193, 11.122], [4.579, 12.635, 10.234], [2.354, 14.225, 4.811], [8.278, 9.17, 4.175], [13.068, 10.722, 1.539], [7.436, 0.59, 5.691], [0.926, 2.463, 7.307], [11.537, 10.122, 5.186]]}}, "run_times": ["melt and quench on a learned NEP in LAMMPS, and an anneal on PET-MAD-S 1.6, 6 runs (98 to 102 atoms): 1,120 to 1,250 s each on 4 vCPUs (AMD EPYC).", "r²SCAN+rVV10 relaxation in VASP, 6 runs (98 to 102 atoms): 399 to 2,463 s each on 16 vCPUs (AMD EPYC, Intel Xeon).", "r²SCAN response to a field in VASP, 4 runs (98 to 102 atoms): 1,051 to 2,806 s each on 16 vCPUs (AMD EPYC, Intel Xeon).", "r²SCAN+rVV10 force constants in VASP, 4 runs (98 to 102 atoms): 510 to 868 s each on 16 vCPUs (AMD EPYC, Intel Xeon).", "r²SCAN+rVV10 elastic constants in VASP, 6 runs (98 to 102 atoms): 704 to 1,422 s each on 16 vCPUs (AMD EPYC, Intel Xeon).", "HSE06 levels in VASP, 4 runs (98 to 102 atoms): 136 to 233 s each on 16 vCPUs (AMD EPYC, Intel Xeon).", "r²SCAN optical spectrum in VASP, 4 runs (98 to 102 atoms): 357 to 824 s each on 16 vCPUs (AMD EPYC, Intel Xeon)."]}